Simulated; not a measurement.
{"formula": "V2WO8", "space_group": "Cm", "property": "effective masses", "method": {"name": "r²SCAN without spin–orbit coupling or phonons, as the bare bands' conductivity masses, averaged over each edge's carriers at 300 K", "program": "The DFT code and BoltzTraP2 26.3.1", "known_error": "In our tests against HSE06 with spin–orbit coupling, r²SCAN's mean masses were 8% off for the electrons of 12 semiconductors and 13% off for the holes of nine, which were mostly too light."}, "notes": ["A carrier's mass is the harmonic mean over directions.", "The distance to the next band is the least at one k-point, among the states within 0.1 eV of the edge.", "Coordinates of k are in the reciprocal axes of the conventional cell.", "The remaining notes are on the crystal's structure and ground state.", "The gap in r²SCAN is typically 20 to 30% too narrow, by our tests."], "structure": {"cell": {"a": 18.97, "b": 3.665, "c": 4.106, "beta": 90.12}, "sites": [["V", "2a", 0, 0, 0], ["V", "2a", 0.3792, 0, 0.2065], ["W", "2a", 0.1899, 0, 0.0253], ["O", "2a", 0.0007, 0, 0.6157], ["O", "2a", 0.0908, 0, 0.0978], ["O", "2a", 0.1898, 0, 0.6051], ["O", "2a", 0.2884, 0, 0.1022], ["O", "2a", 0.3776, 0, 0.5907], ["O", "2a", 0.4807, 0, 0.0954], ["O", "2a", 0.6894, 0, 0.1147], ["O", "2a", 0.8981, 0, 0.1119]], "relaxed_in": "r²SCAN", "starting_structure": "a calculated one from the Alexandria database"}, "values": {"electron_mass_mₑ": 1.4, "electron_masses_by_direction_mₑ": {"along b": 0.61, "at 5° from the normal to the bc plane": 2.9, "at 5° from c": 11}, "electron_density_of_states_mass_mₑ": 2.4, "effective_density_of_conduction_states_at_300_K_per_cm3": 9.2e+19, "conduction_bottom_at": "zone-boundary point k = (1, 0, 0)", "distance_to_the_next_conduction_band_eV": 0.89, "hole_mass_mₑ": 2.5, "hole_masses_by_direction_mₑ": {"along c": 1.2, "along b": 3.0, "along a": 13}, "hole_density_of_states_mass_mₑ": 4.0, "effective_density_of_valence_states_at_300_K_per_cm3": 2e+20, "valence_top_at": "zone-boundary point k = (0.5, 0.5, −0.5)", "distance_to_the_next_valence_band_eV": 0.01}, "ground_state": {"method": "r²SCAN", "program": "dft", "energy_above_hull_meV_per_atom": 23, "magnetic_order": "none"}, "run_times": {"this_property": ["r²SCAN single point with band energies (11 atoms, 60 k-points, bands at 111 k-points): 18 s on 4 vCPUs (AMD EPYC).", "r²SCAN single point with band energies, 4 runs (11 atoms, 60 k-points): from 10 s (bands at 290 k-points) to 11 s (bands at 261 k-points) on 16 vCPUs (AMD EPYC), summing to 41 s.", "BoltzTraP2, band interpolation and Boltzmann transport (11 atoms, 5 bands, 622 irreducible k-points): 9 s on 4 vCPUs (Intel Xeon).", "Together these used 13 vCPU-minutes."]}}